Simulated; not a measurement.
{"formula": "TiO2", "space_group": "I4_1/amd", "property": "point defect", "of": {"defect": "Hf on Ti's site"}, "method": {"name": "r²SCAN supercell at one k-point, searched from several starting structures in PBEsol, relaxed in VASP, given its energies by single points in our DFT code, corrected for its size, and set against HSE06's band edges, with VASP's changes of energy in a larger supercell of 144 atoms", "program": "VASP 6.6.1 for the supercells' structures, with our DFT code for their energies, our DFT code for the band edges and the permittivity, and pydefect 0.10.1 for the correction", "known_error": "Twenty-nine levels of Ti to Cu, nearly all in tetrahedral semiconductors, were 0.2 eV from measured ones on average, but both in gaps of over 3.5 eV were 0.8 too high; formation energies were 0.5 eV off for Schottky and Frenkel pairs, nearly all in halides, and a like calculation of neutral oxygen vacancies was 0.8 eV off; those tests had no larger supercell and no 4d or 5d guest. All those tests but the oxygen vacancies' had VASP's energies for the supercells, and not our DFT code's. The cells weren't relaxed again in our DFT code, which would usually change the energies only slightly."}, "notes": ["Charges from +2 to −2 were calculated, in a supercell of 72 atoms whose images lie 9.6 Å apart. There, at one mean-value k-point, away from Γ, VASP relaxed 18 defect structures with PBEsol, and then, with r²SCAN, the best at each charge that the defect held. A relaxation stops, often at its first step in the second functional, once it is predicted to gain under 4 meV more in the first or 8 meV in the second, and that gain is counted. One that runs out of steps may have up to 50 meV left. The size correction (after Kumagai and Oba) uses a static permittivity of 27 to 57 by axis.", "Where Hf has a partly filled d or f shell, its levels are less sure, since r²SCAN misplaces such a shell.", "O₂ is taken as no richer than at 1000 K and 1 bar, and all else is at 0 K.", "An electron that might trap itself beside it wasn't sought. This Hf has no valence electron left to give once the defect's charge is 0, so at +2 the further holes are on the host's atoms. Only the nearest neighbours are listed, so longer bonds may be left out. In such a compound of Ti, HSE06's gap may be too wide as well as too narrow, and the levels' depths err with it. The edges' error also passes into the formation energies of charged states, and of those with a shallow or localised carrier.", "Spin–orbit coupling is left out, though it is strong in the 5d shell of Hf, so any level or spin that involves that shell is less sure.", "The remaining notes are on the crystal's structure and ground state.", "The gap in r²SCAN is typically 20 to 30% too narrow, by our tests."], "caution": "Some of these results are doubtful; see the notes after them.", "values": {"host_band_gap_eV": 3.64, "stable_charges": [0], "further_charges_may_be_stable": true, "transition_levels": [], "formation_energy_with_fermi_level_at_valence_band_top_eV": {"0": 0.42}, "formation_energy_with_fermi_level_in_mid_gap_eV": 0.42, "growth_for_these_energies": {"favours_the_defect": "most", "chemical_potentials_from_elements_at_0_K_eV": {"Hf": -3.4, "Ti": -1.98}, "in_equilibrium_with": ["solid HfO₂ from the Materials Project"]}}, "structure": {"origin_choice": 2, "cell": {"a": 3.778, "c": 9.583}, "sites": [["Ti", "4a", 0, 0.75, 0.125], ["O", "8e", 0, 0.25, 0.0823]], "relaxed_in": "r²SCAN", "starting_structure": "a measured one from the Crystallography Open Database"}, "ground_state": {"method": "r²SCAN", "program": "our DFT code", "energy_above_hull_meV_per_atom": 0, "magnetic_order": "none"}, "notes_on_the_results": {"notes": ["Aligned by the mean electrostatic potential, HSE06's valence-band top lies 0.63 eV below r²SCAN's, and its conduction-band bottom 0.49 eV above r²SCAN's, whose gap is 2.51 eV with the supercell's settings. Unless it is said below, a deep level stays put while those edges move, so its depth changes by that edge's shift.", "The formation energies and levels are from single points in our DFT code with r²SCAN, at the same k-point, on the structures that VASP relaxed: the perfect cell's and the defect's at charges of +2 and 0, and also as the trapped hole distorts it. The elements' energies are our DFT code's too, as the chemical potentials are. The structures, the spins, the orbitals that decide which states count, the changes in the larger supercell and the relaxation that follows a capture are VASP's. So are r²SCAN's own gap and band edges above, and the energy by which the perfect crystal traps a carrier, which therefore compares only roughly with the energies here.", "With r²SCAN, VASP also relaxed the states that are stable or nearly so in a larger supercell, of 144 atoms whose images lie 12.2 Å apart, and corrected them likewise. That changed their energies by +0.11 eV at +2, +0.02 eV at +1 with the hole trapped and 0.00 eV at 0. The results include those changes, while the structures, the relaxation that follows a capture and any other state's energy are the first cell's. Counting from the valence-band top, the first cell alone gave (+2/+1) unsettled at 0.28 eV; (+1/0) at 0.48 eV. Not all of that is settled.", "The charges' crossing (+2/0) lies 0.32 eV above the valence-band top.", "At a charge of 0, it has 6 O at 2.01 to 2.09 Å, where Ti had 6 O at 1.93 to 1.99 Å. At a charge of +2, it has 6 O at 1.94 to 2.09 Å, where Ti had 6 O at 1.93 to 1.99 Å, and 2 O atoms have moved 0.8 Å off their sites, and two O have formed a bond of 1.51 Å. At a charge of +1 the defect has the localised hole. 65% of its orbital is on one O. The O's 2 bonds to Ti, of 1.95 Å, lengthen by 0.12 Å, and its bond to Hf, of 2.08 Å, lengthens by 0.12 Å.", "The following capture's numbers are only for information, and aren't settled, since the energy of one of its two charges isn't. At a charge of +1 the defect can capture an electron from the conduction-band bottom, which frees 3.18 eV. The atoms then move, by 2.0 amu^½ Å in mass-weighted distance, and give 1.03 eV to phonons, so the emission peaks at 2.15 eV. Of that relaxation, 0.26 eV is the correction for the cell's size, mostly for the ions' polarisation beyond it. The motion and its forces are only those within the cell. By the forces that set off that motion, the phonons' mean energy is 60 meV, and so the Huang–Rhys factor is 17. That makes the band 0.59 eV wide at half its height in the cold, and 0.65 eV at 300 K. The two states' parabolas cross 1.1 eV up, which is the classical barrier to capture without light. Any error in HSE06's gap passes into these energies.", "A hole traps itself beside it by 0.44 eV, and in the perfect crystal by 0.35 eV, both by VASP, so the defect hardly binds it, and the energy and levels at a charge of +1 aren't counted. Whether a charge more positive than 0 is stable isn't known, since that turns on an energy that this method can't give.", "These numbers aren't settled, and are only for information. With the Fermi level at the valence-band top, the formation energy came out at −0.22 eV at a charge of +2 and −0.04 eV at +1. A localised carrier's energy is from an orbital of the distorted cell without it, and moves with its band edge from r²SCAN to HSE06. Counted from the valence-band top, the runs put the level (+2/+1) at 0.19 eV and the level (+1/0) at 0.46 eV.", "This defect has settled charges or levels only in r²SCAN, so no other functional confirms them. The defect wasn't calculated in DD-RSH-CAM."]}, "run_times": {"this_property": ["Our DFT code, r²SCAN single point, 5 runs: from 3 s (6 atoms, 147 k-points) to 61 s (72 atoms, 1 k-point, charged cell) on 4 vCPUs, summing to 2.8 min.", "Our DFT code, HSE06 single point with band energies (6 atoms, 147 k-points, bands at 5 k-points): 23 s on 16 vCPUs (AMD EPYC).", "Our DFT code, r²SCAN single point with band energies, 2 runs (6 atoms, 243 k-points): 7 s (bands at 4 k-points) and 7 s (bands at 22 k-points) on 4 vCPUs.", "Our DFT code, r²SCAN DFPT Γ-point phonons, permittivity and Born charges with their ground state (6 atoms, 200 k-points, further k-points of its own for the field's response): 23 s on 4 vCPUs (Intel Xeon).", "pydefect, finite-size charge corrections, 24 runs: 2 to 5 s each on 4 vCPUs (AMD EPYC), summing to 66 s.", "Its runs, timed or not, include those on the perfect crystal, and any on an element, but not those behind its hull of competing phases."]}}